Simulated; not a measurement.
{"material": "Sb(0001) on NaF(110) (rock salt structure)", "family": "metal films on oxides and halides", "design": {"metal": "Sb(0001)", "substrate": "NaF(110)"}, "interface": "Sb(0001) on NaF(110) (rock salt structure)", "metal_structure": "α-arsenic", "model": "A clean film on a clean face, at 0 K. It is strained to a common cell with at least six of its atoms to a layer, and never to a smaller one or a multiple of that, even where the two lattices match, so it usually meets the face at many different sites. The work of adhesion is the work to part them, or twice the metal's surface energy if that is less. The contact angle follows from it by the Young–Dupré equation.", "method": "r²SCAN+rVV10 with PAW, in the DFT code. The learned potential PET-MAD searched for the face's reconstruction and the film's placing, and DFT relaxed the lowest that it found, with the ceramic's lower half held and the film's outer layers rigid. There is no dipole correction. The metal's surface energy is for the film's own strain, by r²SCAN+rVV10, with its own PAW datasets and a smooth cutoff centred on 300 eV. The crystal was strained in the plane as the film is, and its planes' spacing was relaxed. A slab of eight such planes, with one cell in the plane and so no room to reconstruct, was relaxed along its normal, and counted from that crystal. Left free, its planes had moved sideways by under 0.5 Å. With no strain that method gives 0.29 J/m², against 0.30 at 450 eV in the DFT code. Each material's crystal and the ceramic's surface energy were calculated once beforehand, and aren't among this design's timed runs. The crystals are from the DFT code, and a surface energy whose method isn't given above is from the DFT code.", "check_against_measurements": {"summary": "The work of adhesion was compared with published wetting, mostly read at second hand (Harding 1970, Ogino 1973, Li 1992, Gladkikh 2015, and others). Nearly all is of liquid drops, whose works were divided by 0.78, the median ratio of the liquids' measured tensions to the calculated surface energies. On 46 pairs, changes were 0.73 J/m² off, against 0.84 for predicting none, but changes of substrate alone were no better than predicting none, and Fe, Co and Ni on silica came out about 1 J/m² too low. So the least change is supported only for a change of metal. A single contact angle, fitted to all pairs, does better, at 0.60. Pairs that reacted in the laboratory were left out, though some are allowed here, such as Ti on MgO. The angle was not scored, and the height and the barrier are unchecked. Three pairs that were found later, on Y₂O₃ and BaTiO₃, were missed by 0.4 to 0.6 J/m², and leave those figures nearly as they are. Only 16 of the listed crystals were compared, so the rest are unchecked, as are films of Sb, Bi and compounds.", "properties": {"work of adhesion": {"bar": "missed, with an error in a change of 0.73 J/m² where at most 0.45 was allowed, and 73% of signs right where 80% were needed", "least_change_taken_as_resolved": "0.8 J/m²"}}, "failed": {"a work of adhesion's change between two substrates": "an error in a change of 0.68 J/m², against a bar of 0.45 and 0.60 for predicting no change"}}, "caution": "Some of these results are doubtful; see the notes after them.", "work_of_adhesion_J_per_m2": 0.24, "work_to_part_J_per_m2": 0.24, "work_to_part_before_sides_relax_J_per_m2": 0.24, "work_to_part_by_PET_MAD_J_per_m2": 0.12, "given_back_as_sides_relax_J_per_m2": {"film": 0.0, "ceramic": 0.0}, "contact_angle_degrees": 108, "metal_surface_energy_J_per_m2": 0.34, "ceramic_surface_energy_mean_of_both_faces_J_per_m2": 0.83, "first_layer_above_highest_ceramic_atom_angstrom": 2.84, "first_layer_to_nearest_ceramic_atom": {"Sb–F": {"least_angstrom": 3.18, "mean_angstrom": 3.28, "film_atoms": 6, "film_atoms_near_the_least": 6, "near_means_within_angstrom": 0.35}, "Sb–Na": {"least_angstrom": 3.25, "mean_angstrom": 3.33, "film_atoms": 6, "film_atoms_near_the_least": 6, "near_means_within_angstrom": 0.35}}, "in_the_top_angstrom_of_a_cell_of_the_bare_face": "1 F and 1 Na", "area_angstrom2": 103.4, "film_principal_strains": [0.0561, 0.006], "angle_as_laid_between_film_shortest_in_plane_bond_and_face_shortest_repeat_degrees": 31.2, "k_mesh": [6, 1, 1], "electron_barrier_with_HSE06_edges_eV": 4.4, "ceramic_HSE06_gap_on_its_mesh_eV": 8.72, "barrier_range_over_the_middle_atoms_eV": 0.15, "barrier_definition": "The bulk's HSE06 conduction edge, lined up on the electrostatic potential at the slab's middle atoms, less the slab's r²SCAN+rVV10 Fermi level. The range is the span of those atoms' line-ups. That span is between single sites of a thin, relaxed slab, and isn't the mean's error. In 173 test designs the innermost atoms alone moved the mean by at most about 0.25 eV.", "crystals": ["Sb is indexed in R-3m, with a = 4.328 Å, c = 11.344 Å, as DFT relaxed it. It started from the Crystallography Open Database's entry 9009655, which PET-MAD relaxed first."], "structure_relaxed_by_PET_MAD": {"cell_angstrom": [[0.0, 4.571, 0.0], [-22.624, 0.0, 0.0], [0.0, 0.0, 31.183]], "elements": ["F", "F", "F", "F", "F", "F", "F", "Na", "Na", "Na", "Na", "Na", "Na", "Na", "F", "F", "F", "F", "F", "F", "F", "Na", "Na", "Na", "Na", "Na", "Na", "Na", "F", "F", "F", "F", "F", "F", "F", "Na", "Na", "Na", "Na", "Na", "Na", "Na", "F", "F", "F", "F", "F", "F", "F", "Na", "Na", "Na", "Na", "Na", "Na", "Na", "F", "F", "F", "F", "F", "F", "F", "Na", "Na", "Na", "Na", "Na", "Na", "Na", "F", "F", "F", "F", "F", "F", "F", "Na", "Na", "Na", "Na", "Na", "Na", "Na", "Sb", "Sb", "Sb", "Sb", "Sb", "Sb", "Sb", "Sb", "Sb", "Sb", "Sb", "Sb", "Sb", "Sb", "Sb", "Sb", "Sb", "Sb", "Sb", "Sb", "Sb", "Sb", "Sb", "Sb", "Sb", "Sb", "Sb", "Sb", "Sb", "Sb", "Sb", "Sb", "Sb", "Sb", "Sb", "Sb"], "positions_angstrom": [[-19.392, 2.282, 5.5], [-16.16, 2.282, 5.5], [-12.928, 2.282, 5.5], [-9.696, 2.282, 5.5], [-6.464, 2.282, 5.5], [-3.232, 2.282, 5.5], [-0.0, 2.282, 5.5], [-19.391, 4.568, 5.534], [-16.159, 4.568, 5.534], [-12.927, 4.568, 5.534], [-9.695, 4.568, 5.534], [-6.463, 4.568, 5.534], [-3.231, 4.568, 5.534], [-22.623, 4.568, 5.534], [-17.775, 4.569, 7.065], [-14.543, 4.569, 7.065], [-11.311, 4.569, 7.065], [-8.079, 4.569, 7.065], [-4.847, 4.569, 7.065], [-1.615, 4.569, 7.065], [-21.007, 4.569, 7.065], [-17.776, 2.283, 7.053], [-14.544, 2.283, 7.053], [-11.312, 2.283, 7.053], [-8.08, 2.283, 7.053], [-4.848, 2.283, 7.053], [-1.616, 2.283, 7.053], [-21.008, 2.283, 7.053], [-19.392, 2.285, 8.72], [-16.16, 2.285, 8.72], [-12.928, 2.285, 8.72], [-9.696, 2.285, 8.72], [-6.464, 2.285, 8.72], [-3.232, 2.285, 8.72], [0.0, 2.285, 8.72], [-19.392, 0.0, 8.72], [-16.16, 0.0, 8.72], [-12.928, 0.0, 8.72], [-9.696, 0.0, 8.72], [-6.464, 0.0, 8.72], [-3.232, 0.0, 8.72], [0.0, 0.0, 8.72], [-17.774, 0.002, 10.333], [-14.538, -0.001, 10.339], [-11.305, 0.003, 10.353], [-8.078, 0.003, 10.359], [-4.849, 0.004, 10.358], [-1.621, 0.003, 10.35], [-21.011, -0.0, 10.337], [-17.775, 2.286, 10.318], [-14.539, 2.283, 10.324], [-11.306, 2.288, 10.334], [-8.078, 2.288, 10.342], [-4.849, 2.288, 10.341], [-1.622, 2.288, 10.333], [-21.011, 2.284, 10.323], [-19.392, 2.284, 11.966], [-16.156, 2.284, 11.968], [-12.922, 2.286, 11.986], [-9.693, 2.289, 12.01], [-6.463, 2.298, 12.01], [-3.231, 2.288, 12.006], [-0.003, 2.29, 11.981], [-19.391, -0.002, 11.994], [-16.156, -0.002, 11.995], [-12.926, 0.0, 12.016], [-9.695, 0.003, 12.041], [-6.462, 0.012, 12.045], [-3.23, 0.002, 12.038], [0.001, 0.005, 12.012], [-17.774, -0.033, 13.544], [-14.554, 0.026, 13.562], [-11.325, -0.023, 13.605], [-8.083, 0.026, 13.621], [-4.842, 0.012, 13.616], [-1.6, -0.011, 13.6], [-20.995, 0.024, 13.557], [-17.777, 2.265, 13.472], [-14.553, 2.303, 13.49], [-11.324, 2.272, 13.521], [-8.078, 2.31, 13.536], [-4.844, 2.295, 13.534], [-1.6, 2.284, 13.517], [-20.998, 2.302, 13.484], [-6.435, 3.326, 16.61], [-25.304, 5.611, 16.616], [-13.968, 3.335, 16.666], [-10.197, 5.607, 16.613], [-21.539, 3.329, 16.67], [-17.751, 5.624, 16.669], [-5.219, 5.621, 18.057], [-24.087, 3.322, 18.081], [-12.726, 5.622, 18.083], [-8.969, 3.319, 18.06], [-20.302, 5.619, 18.1], [-16.514, 3.342, 18.106], [-7.807, 5.62, 20.392], [-4.037, 3.335, 20.392], [-15.348, 5.62, 20.392], [-11.578, 3.335, 20.392], [-22.89, 5.62, 20.392], [-19.119, 3.335, 20.392], [-6.55, 3.335, 21.902], [-25.403, 5.62, 21.902], [-14.092, 3.335, 21.902], [-10.321, 5.62, 21.902], [-21.633, 3.335, 21.902], [-17.862, 5.62, 21.902], [-5.294, 5.62, 24.173], [-24.146, 3.335, 24.173], [-12.835, 5.62, 24.173], [-9.064, 3.335, 24.173], [-20.376, 5.62, 24.173], [-16.605, 3.335, 24.173], [-7.807, 5.62, 25.683], [-4.037, 3.335, 25.683], [-15.348, 5.62, 25.683], [-11.578, 3.335, 25.683], [-22.89, 5.62, 25.683], [-19.119, 3.335, 25.683]]}, "structure_relaxed_by_DFT": {"cell_angstrom": [[0.0, 4.571, 0.0], [-22.624, 0.0, 0.0], [0.0, 0.0, 31.183]], "elements": ["F", "F", "F", "F", "F", "F", "F", "Na", "Na", "Na", "Na", "Na", "Na", "Na", "F", "F", "F", "F", "F", "F", "F", "Na", "Na", "Na", "Na", "Na", "Na", "Na", "F", "F", "F", "F", "F", "F", "F", "Na", "Na", "Na", "Na", "Na", "Na", "Na", "F", "F", "F", "F", "F", "F", "F", "Na", "Na", "Na", "Na", "Na", "Na", "Na", "F", "F", "F", "F", "F", "F", "F", "Na", "Na", "Na", "Na", "Na", "Na", "Na", "F", "F", "F", "F", "F", "F", "F", "Na", "Na", "Na", "Na", "Na", "Na", "Na", "Sb", "Sb", "Sb", "Sb", "Sb", "Sb", "Sb", "Sb", "Sb", "Sb", "Sb", "Sb", "Sb", "Sb", "Sb", "Sb", "Sb", "Sb", "Sb", "Sb", "Sb", "Sb", "Sb", "Sb", "Sb", "Sb", "Sb", "Sb", "Sb", "Sb", "Sb", "Sb", "Sb", "Sb", "Sb", "Sb"], "positions_angstrom": [[-19.392, 2.282, 5.5], [-16.16, 2.282, 5.5], [-12.928, 2.282, 5.5], [-9.696, 2.282, 5.5], [-6.464, 2.282, 5.5], [-3.232, 2.282, 5.5], [-0.0, 2.282, 5.5], [-19.391, 4.568, 5.534], [-16.159, 4.568, 5.534], [-12.927, 4.568, 5.534], [-9.695, 4.568, 5.534], [-6.463, 4.568, 5.534], [-3.231, 4.568, 5.534], [-22.623, 4.568, 5.534], [-17.775, 4.569, 7.065], [-14.543, 4.569, 7.065], [-11.311, 4.569, 7.065], [-8.079, 4.569, 7.065], [-4.847, 4.569, 7.065], [-1.615, 4.569, 7.065], [-21.007, 4.569, 7.065], [-17.776, 2.283, 7.053], [-14.544, 2.283, 7.053], [-11.312, 2.283, 7.053], [-8.08, 2.283, 7.053], [-4.848, 2.283, 7.053], [-1.616, 2.283, 7.053], [-21.008, 2.283, 7.053], [-19.392, 2.285, 8.72], [-16.16, 2.285, 8.72], [-12.928, 2.285, 8.72], [-9.696, 2.285, 8.72], [-6.464, 2.285, 8.72], [-3.232, 2.285, 8.72], [0.0, 2.285, 8.72], [-19.392, 0.0, 8.72], [-16.16, 0.0, 8.72], [-12.928, 0.0, 8.72], [-9.696, 0.0, 8.72], [-6.464, 0.0, 8.72], [-3.232, 0.0, 8.72], [0.0, 0.0, 8.72], [-17.775, -0.0, 10.308], [-14.541, -0.004, 10.318], [-11.309, 0.0, 10.336], [-8.079, -0.002, 10.349], [-4.85, -0.001, 10.347], [-1.619, -0.0, 10.331], [-21.01, -0.003, 10.314], [-17.776, 2.285, 10.293], [-14.54, 2.282, 10.301], [-11.307, 2.286, 10.319], [-8.078, 2.283, 10.334], [-4.85, 2.284, 10.333], [-1.621, 2.285, 10.317], [-21.011, 2.282, 10.3], [-19.387, 2.278, 11.917], [-16.164, 2.279, 11.92], [-12.934, 2.284, 11.947], [-9.703, 2.282, 11.985], [-6.465, 2.283, 11.997], [-3.225, 2.28, 11.98], [0.006, 2.287, 11.942], [-19.389, -0.007, 11.943], [-16.164, -0.006, 11.946], [-12.936, -0.002, 11.977], [-9.7, -0.003, 12.011], [-6.462, -0.003, 12.026], [-3.224, -0.005, 12.005], [0.008, 0.001, 11.969], [-17.779, -0.049, 13.472], [-14.574, 0.03, 13.497], [-11.345, -0.03, 13.543], [-8.093, 0.011, 13.578], [-4.826, -0.008, 13.57], [-1.58, -0.016, 13.532], [-20.982, 0.026, 13.487], [-17.777, 2.264, 13.422], [-14.569, 2.291, 13.437], [-11.346, 2.274, 13.486], [-8.093, 2.29, 13.524], [-4.833, 2.271, 13.52], [-1.582, 2.287, 13.482], [-20.985, 2.286, 13.433], [-6.446, 3.372, 16.395], [-25.329, 5.62, 16.397], [-13.959, 3.363, 16.443], [-10.193, 5.618, 16.394], [-21.548, 3.362, 16.448], [-17.757, 5.628, 16.452], [-5.225, 5.658, 17.876], [-24.096, 3.335, 17.884], [-12.715, 5.649, 17.895], [-8.968, 3.332, 17.874], [-20.304, 5.647, 17.912], [-16.505, 3.343, 17.911], [-7.804, 5.634, 20.124], [-4.033, 3.349, 20.124], [-15.345, 5.634, 20.124], [-11.574, 3.349, 20.124], [-22.886, 5.634, 20.124], [-19.116, 3.349, 20.124], [-6.547, 3.349, 21.634], [-25.4, 5.634, 21.634], [-14.088, 3.349, 21.634], [-10.318, 5.634, 21.634], [-21.629, 3.349, 21.634], [-17.859, 5.634, 21.634], [-5.29, 5.634, 23.905], [-24.143, 3.349, 23.905], [-12.831, 5.634, 23.905], [-9.061, 3.349, 23.905], [-20.372, 5.634, 23.905], [-16.602, 3.349, 23.905], [-7.804, 5.634, 25.415], [-4.033, 3.349, 25.415], [-15.345, 5.634, 25.415], [-11.574, 3.349, 25.415], [-22.886, 5.634, 25.415], [-19.116, 3.349, 25.415]]}, "notes_on_the_results": {"warnings": ["To fit the cell, the film's area is enlarged by over 5%. The metal's surface energy is that strained film's. The comparison with measurements used unstrained ones, so it doesn't test this one.", "The work to part, the contact angle and any cap on the work of adhesion are the strained film's too. A thick film or a drop would shed the strain, and its values would need a less strained cell."]}, "run_times": ["search of a film's placings with PET-MAD (120 atoms): 46 s on 16 vCPUs (AMD EPYC).", "r²SCAN+rVV10 relaxation of a slab, 5 runs (36 to 120 atoms): 33 to 170 s each on 16 vCPUs (AMD EPYC).", "r²SCAN+rVV10 relaxation of a joined cell (120 atoms): 226 s on 16 vCPUs (AMD EPYC).", "r²SCAN+rVV10 relaxation of a bare slab, 2 runs (84 atoms): 73 to 96 s each on 16 vCPUs (AMD EPYC).", "r²SCAN+rVV10 relaxation of a bare film in the DFT code, 2 runs (36 atoms): 26 to 41 s each on 16 vCPUs (AMD EPYC).", "r²SCAN+rVV10 single point of a crystal (2 atoms): 7 s on 16 vCPUs (Intel Xeon).", "HSE06 single point of a crystal (2 atoms): 13 s on 16 vCPUs (Intel Xeon).", "r²SCAN+rVV10 single point of a joined cell (120 atoms): 59 s on 16 vCPUs (AMD EPYC).", "r²SCAN+rVV10 relaxation of a metal's crystal and slab, 4 runs (8 atoms): 15 to 107 s each on 16 vCPUs (AMD EPYC, Intel Xeon)."]}